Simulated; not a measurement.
{"formula": "ErNi2Ge2", "space_group": "I4/mmm", "property": "electron–phonon coupling and superconductivity", "method": {"name": "Harmonic phonons and their coupling to the electrons by linear response in r²SCAN, without spin–orbit coupling, and then the isotropic Eliashberg equations, with an assumed μ* of 0.13, the conventional value (arXiv:cond-mat/9604124), which we take at the phonons' root mean square energy", "program": "our DFT code", "known_error": "In our tests on 39 superconductors it gave 0.3 to 5.5 times the measured transition temperature, and typically 1.3 times, on 20 its λ was typically 1.5 times the value inferred from experiment, and a few metals that hardly superconduct, or don't, got transitions of up to 12 K, but no crystal in those tests has 4f moments."}, "notes": ["The mesh of phonons stands for a supercell 11 Å wide. The electrons' smearing of 0.4 eV, with which the phonons were calculated, can hide a weak charge-density wave. For the sums over the Fermi surface, the phonons and their coupling were interpolated onto a much denser mesh.", "Spin fluctuations are left out, and if they are strong here they would lower the transition, or remove it. The 4f moments of Er, which would break the pairs and could remove any transition, are left out.", "In our test, V and two compounds of Ni got three to five times their measured transitions, and other crystals that are rich in V, Cr or Ni may too.", "Our own script gets the gap at 0 K, which is Δ and not 2Δ, from the isotropic transition by Mitrović's fit, the coherence length from that gap, and the penetration depth from λ and the plasma energy, as means over directions for a crystal without defects.", "The remaining notes are on the crystal's structure and ground state.", "Er is calculated as trivalent, with its 4f electrons held in the core, so their moment and levels are left out. Its PAW file is pslibrary's, regenerated with an added f projector that was set by agreement with VASP."], "caution": "Some of these results are doubtful; see the notes after them.", "structure": {"cell": {"a": 4.018, "c": 9.67}, "sites": [["Er", "2a", 0, 0, 0], ["Ni", "4d", 0, 0.5, 0.25], ["Ge", "4e", 0, 0, 0.3715]], "relaxed_in": "r²SCAN", "starting_structure": "a calculated one from the Materials Project"}, "values": {"electron_phonon_coupling_lambda": 0.47, "lambda_by_the_element_that_moves": {"Er": 0.11, "Ni": 0.18, "Ge": 0.17}, "three_lowest_branches_share_of_lambda_percent": 46, "most_strongly_coupled_share_of_the_zone_that_gives_half_of_lambda_percent": 39, "superconducting_temperature_without_4f_moments_K": 0.61, "superconducting_temperature_at_other_mu_star_without_4f_moments_K": {"0.10": 1.1, "0.16": 0.28}, "superconducting_temperature_anisotropic_without_4f_moments_K": 0.72, "superconducting_temperature_by_mcmillans_formula_without_4f_moments_K": 0.71, "superconducting_temperature_by_allen_and_dynes_formula_without_4f_moments_K": 0.72, "superconducting_gap_without_4f_moments_meV": 0.092, "london_penetration_depth_without_4f_moments_nm": 48, "coherence_length_without_4f_moments_nm": 790, "sommerfeld_coefficient_with_phonon_enhancement_mJ_per_K2_per_mol_of_formula_units": 9.9, "states_of_both_spins_at_fermi_level_per_eV_per_atom": 0.57, "plasma_energy_eV": 5.0, "root_mean_square_fermi_speed_1e6_m_per_s": 0.51, "coupling_weighted_logarithmic_mean_phonon_energy_meV": 12, "coupling_weighted_root_mean_square_phonon_energy_meV": 16, "lambda_times_mean_square_phonon_energy_meV2": 120, "phonon_energy_below_which_half_of_lambda_lies_meV": 11, "highest_phonon_energy_meV": 34}, "ground_state": {"method": "r²SCAN", "program": "our DFT code", "energy_above_hull_meV_per_atom": 0, "magnetic_order_without_4f_moments": "none"}, "notes_on_the_results": {"notes": ["The anisotropic transition temperature is from equations that let the gap vary over the Fermi surface, and follow the density of states away from the Fermi level. At a quarter of that temperature, the middle 90% of the states at the Fermi level have gaps of 0.063 to 0.138 meV, a spread of 75% of their mean. With a transition under 1 K, that spread is unsure, and isn't among the values.", "With an eighth of the points on the mesh for the Fermi surface, λ comes out within 1%, and the transition within 0.1 K. The full mesh's density of states is within 3% of the converged one. The phonons' own mesh wasn't refined. At q = (0.5, 0, 0.5) in the reciprocal axes of the cell that is given, where a distortion would double the primitive cell, the phonons are merely interpolated, so an instability there could be missed."]}, "run_times": {"this_property": ["Our DFT code, r²SCAN single point, 2 runs (5 atoms): 9 s (128 k-points) and 10 s (1,125 k-points) on 4 vCPUs (Intel Xeon).", "Our DFT code, r²SCAN relaxation (5 atoms, 512 k-points, 2 steps): 9 s on 4 vCPUs (Intel Xeon).", "Our DFT code, r²SCAN DFPT electron–phonon coupling with its ground state, Boltzmann resistivity and Eliashberg equations (5 atoms, 432 k-points, 16-point q-mesh, 8,192-point fine k- and q-mesh): 97 min on 16 vCPUs (Intel Xeon).", "Together these used 26 vCPU-hours."]}}